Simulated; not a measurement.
{"formula": "Na3GaBr4", "space_group": "Cmmm", "property": "orbital make-up of the electronic states", "method": {"name": "r²SCAN+rVV10, with Löwdin's projections of the states", "program": "our DFT code", "known_error": "In our tests on 61 crystals, our DFT code and VASP agreed within 0.05 eV on a centre and 1 point on a share nine times in ten, but another choice of orbitals often changes a share by 10 to 60% of itself, and typically moves a centre by 0.1 eV, or by 0.3 for an early metal's d and 0.7 for a metal's p."}, "notes": ["Our DFT code projects the states on free atoms' orbitals, made orthogonal by Löwdin's method, and our own script averages over energy, so counts and shares are approximate.", "A shell's centre is the mean energy of the middle 80% of its filled states, over all its element's atoms, and its marks are the means around their 10% and 90% points. Its count includes its share of the bonds, so a formally empty shell has one too.", "Energies are from the valence-band top, and states are counted down to −17 eV. A shell may have gaps between its marks, so its centre is a mean and needn't be a level. Weight in a distant band can pull a mark far out, and the centre too.", "The shares of the highest filled and the lowest empty state are means over any states that are degenerate with them. Those within 0.3 eV can differ, since a flatter band nearby can outweigh that state.", "The rest of the states lies in shells that aren't named, such as most elements' outer s, or in no orbital, as between the atoms. Most metals' empty p shells aren't projected on, so their neighbours' counts and shares take in part of that weight.", "These states are calculated without spin–orbit coupling, which would split Br 4p.", "The remaining notes are on the crystal's structure and ground state.", "The gap of a halide in r²SCAN+rVV10 is typically 25 to 35% too narrow, by our tests."], "structure": {"cell": {"a": 8.517, "b": 12.001, "c": 4.222}, "sites": [["Na", "2a", 0, 0, 0], ["Na", "4f", 0.25, 0.25, 0.5], ["Ga", "2b", 0.5, 0, 0], ["Br", "4h", 0.2378, 0, 0.5], ["Br", "4i", 0, 0.2443, 0]], "relaxed_in": "r²SCAN+rVV10", "starting_structure": "a calculated one from the Alexandria database"}, "values": {"filled_shells": {"Ga 4s": {"electrons_per_atom": 1.9, "centre_eV": -2.91, "lower_mark_eV": -4.9, "upper_mark_eV": -0.1}, "Ga 4p": {"electrons_per_atom": 1.0, "centre_eV": null, "lower_mark_eV": null, "upper_mark_eV": -2.2}, "Br 4p": {"electrons_per_atom": 5.6, "centre_eV": -2.34, "lower_mark_eV": -3.4, "upper_mark_eV": -1.5}}, "shares_within_0.3_eV_of_the_valence_band_top_percent": {"Br 4p": 57, "Ga 4s": 40, "the rest": 2}, "shares_within_0.3_eV_of_the_conduction_band_bottom_percent": {"Ga 4p": 66, "Br 4p": 8, "the rest": 26}, "shares_of_the_highest_filled_state_percent": {"Br 4p": 59, "Ga 4s": 40, "the rest": 2}, "shares_of_the_lowest_empty_state_percent": {"Ga 4p": 72, "Br 4p": 12, "the rest": 16}}, "ground_state": {"method": "r²SCAN+rVV10", "program": "our DFT code", "energy_above_hull_meV_per_atom": 65, "magnetic_order": "none"}, "notes_on_the_results": {"notes": ["Part of Ga 4p lies far down, among the s bands, which pull its lower mark down to −14.5 eV, and can pull its centre too, which comes out at −4.46 eV, so neither is given as a value."]}, "run_times": {"this_property": ["Our DFT code, r²SCAN+rVV10 single point with density of states (8 atoms, 96 k-points, 832-point k-mesh for the density of states): 7 s on 16 vCPUs (AMD EPYC)."]}}